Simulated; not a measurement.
{"formula": "Ta2RhCu", "space_group": "P4mm", "property": "electric field gradients and quadrupole couplings", "method": {"name": "r²SCAN", "program": "dft", "known_error": "In our tests on 74 crystals, 83 quadrupole couplings of various elements lay typically 10% from the measured ones, and within 25% four times in five, though small ones can be far off."}, "notes": ["The gradients are for atoms at rest. Vzz is the tensor's principal value of largest size. A coupling is the size of eQVzz/h, for the isotope's tabulated quadrupole moment Q (Stone, IAEA, INDC(NDS)-0833, 2021). A site's number counts its element's sites in the structure's order.", "Spin–orbit coupling is left out, which can move the gradients at and beside Ta. In our tests it moved some heavy elements' by next to nothing, and Bi's in Bi₂Se₃ by over half."], "caution": "Some of these results are doubtful; see the notes after them.", "values": {"sites": {"Ta1": {"Vzz_1e21_V_per_m2": 1.65, "asymmetry": 0.0, "isotope": "181Ta", "quadrupole_coupling_size_MHz": 127, "highest_NQR_line_MHz": 27.1}, "Ta2": {"Vzz_1e21_V_per_m2": 4.27, "asymmetry": 0.0, "isotope": "181Ta", "quadrupole_coupling_size_MHz": 327, "highest_NQR_line_MHz": 70.1}, "Rh": {"Vzz_1e21_V_per_m2": -8.86, "asymmetry": 0.0}, "Cu": {"Vzz_1e21_V_per_m2": -0.75, "asymmetry": 0.0, "Vzz_axis": "along c (towards a neighbouring Ta)", "isotope": "63Cu", "quadrupole_coupling_size_MHz": 3.97, "highest_NQR_line_MHz": 1.99}}}, "structure": {"cell": {"a": 3.211, "c": 5.976}, "sites": [["Ta", "1a", 0, 0, 0], ["Ta", "1b", 0.5, 0.5, 0.2991], ["Rh", "1a", 0, 0, 0.5361], ["Cu", "1b", 0.5, 0.5, 0.7723]], "relaxed_in": "r²SCAN", "starting_structure": "a calculated one from the Alexandria database"}, "ground_state": {"method": "r²SCAN", "program": "dft", "energy_above_hull_meV_per_atom": 67, "magnetic_order": "none"}, "notes_on_the_results": {"notes": ["By Löwdin's projections, Cu's d orbitals hold 9.62 electrons, and dxy + dx²−y² − (dxz + dyz)/2 − dz² is +0.02, with z along the axis of Vzz. These counts move charge from anions to cations, so they compare only between sites with like neighbours, and to about 0.03 electron. A positive imbalance makes Vzz more positive, but uneven p orbitals, which aren't counted, often outweigh it.", "At Ta1, Ta2 and Rh, a coarser mesh of k-points may change the gradient by up to a quarter, or by 0.04 × 10²¹ V/m² where it is small."]}, "run_times": {"this_property": ["r²SCAN single point with electric field gradients (4 atoms, 16,250 k-points): 28 s on 16 vCPUs (AMD EPYC).", "r²SCAN single point with electric field gradients (4 atoms, 6,400 k-points): 48 s on 4 vCPUs (AMD EPYC).", "r²SCAN single point (4 atoms, 3,388 k-points): 26 s on 4 vCPUs (AMD EPYC).", "Together these used 12 vCPU-minutes."]}}